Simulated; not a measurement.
{"formula": "LaEu2PdPt2Pb3", "space_group": "Amm2", "property": "Bader charges", "method": {"name": "r²SCAN, with Bader's analysis of the density", "program": "our DFT code", "known_error": "In our tests on over 100 crystals, our DFT code's and VASP's mean charges of an element differed by 0.01 e in the median, and by about 0.3 e at most, in perchlorates, where our DFT code's match a calculation with all the electrons."}, "notes": ["A Bader charge is not an oxidation state: in a salt it's usually smaller, and in an alloy it also counts how the atoms share the space.", "Our own script averages the atoms' charges, and gives any maximum of the density on a bond between two like atoms of a non-metal or metalloid to those atoms.", "Electrons between the atoms, as in an electride, count as an atom's unless the density has a maximum there.", "The values leave out spin–orbit coupling.", "The remaining notes are on the crystal's structure and ground state.", "r²SCAN puts Eu's filled 4f levels too high, which narrows the gap of a compound of divalent Eu or closes it, and its volume can be 5% too small.", "r²SCAN can choose the wrong magnetic order in a metal."], "values": {"mean_charges_e": {"La": 1.53, "Eu": 1.34, "Pd": -0.76, "Pt": -1.43, "Pb": -0.2}, "mean_basin_volumes_Å3": {"La": 21.6, "Eu": 19.7, "Pd": 21.5, "Pt": 28.6, "Pb": 27.2}}, "structure": {"cell": {"a": 4.071, "b": 13.661, "c": 7.96}, "sites": [["La", "2a", 0, 0, 0], ["Eu", "4d", 0, 0.2052, 0.3799], ["Pd", "2a", 0, 0, 0.592], ["Pt", "4e", 0.5, 0.1613, 0.0801], ["Pb", "2b", 0.5, 0, 0.3354], ["Pb", "4e", 0.5, 0.1317, 0.7109]], "relaxed_in": "r²SCAN", "starting_structure": "a calculated one from the Open Quantum Materials Database"}, "ground_state": {"method": "r²SCAN", "program": "our DFT code", "energy_above_hull_meV_per_atom": 0, "magnetic_order": "antiferromagnetic"}, "run_times": {"this_property": ["Our DFT code, r²SCAN single point with Bader charges (18 atoms, 210 k-points, spin-polarised): 2.5 min on 16 vCPUs (Intel Xeon)."]}}